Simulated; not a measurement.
{"formula": "Lu2Si2O7", "space_group": "C2/m", "property": "band gap under pressure", "method": {"name": "r²SCAN, from cells of slightly less and more volume with the shape and atoms relaxed, at 0 K", "program": "dft", "known_error": "In our tests of r²SCAN on nine mostly stiff crystals without moments, the gap's dE/d ln V was on average 1.0 eV from the measured one and its dE/dP 7 meV per GPa, though a soft crystal's error per GPa can be many times that."}, "notes": ["The remaining notes are on the crystal's structure and ground state.", "The gap in r²SCAN is typically 20 to 30% too narrow, by our tests."], "caution": "Some of these results are doubtful; see the notes after them.", "values": {"gap_slope_with_pressure_meV_per_GPa": null, "gap_slope_with_log_volume_eV": null, "least_direct_gap_slope_with_log_volume_eV": null, "hydrostatic_bulk_modulus_GPa": 157}, "structure": {"cell": {"a": 6.758, "b": 8.83, "c": 4.727, "beta": 102.08}, "sites": [["Lu", "4g", 0, 0.3075, 0], ["Si", "4i", 0.22, 0, 0.4114], ["O", "2c", 0, 0, 0.5], ["O", "4i", 0.3846, 0, 0.7154], ["O", "8j", 0.2362, 0.1516, 0.2197]], "relaxed_in": "r²SCAN", "starting_structure": "a measured one from the Crystallography Open Database"}, "ground_state": {"method": "r²SCAN", "program": "dft", "energy_above_hull_meV_per_atom": 0, "band_gap_eV": 5.31, "magnetic_order": "none"}, "notes_on_the_results": {"notes": ["With 2% less and more volume (steps of 0.02 in ln V), and the shape and atoms relaxed, the pressure changes by +3.22 and −3.05 GPa, which is a bulk modulus of 157 GPa. Each 1% of volume changes a by 0.22%, b by 0.46% and c by 0.35%, and the angles too.", "The r²SCAN gap changes by +50 meV when squeezed and by −63 meV when stretched. Those make no single slope. The squeezed side alone gives a dE/d ln V of −2.51 eV and the stretched side −3.14, and neither counts as a result.", "The least direct gap changes by +50 meV when squeezed and by −63 meV when stretched. Those make no single slope. The squeezed side alone gives a dE/d ln V of −2.51 eV and the stretched side −3.14, and neither counts as a result."]}, "run_times": {"this_property": ["r²SCAN relaxation in a fixed cell, 7 runs (11 atoms, 288 k-points): from 10 s (3 steps) to 34 s (6 steps) on 16 vCPUs (AMD EPYC), summing to 2.6 min.", "r²SCAN single point with band energies, 3 runs (11 atoms, 75 k-points): from 5 s to 15 s (both of those: bands at 67 k-points) on 4 vCPUs (AMD EPYC), summing to 26 s.", "Together these used 43 vCPU-minutes."]}}